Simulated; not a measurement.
{"formula": "CaLa7", "space_group": "Fm-3m", "property": "Bader charges", "method": {"name": "r²SCAN, with Bader's analysis of the density", "program": "our DFT code", "known_error": "In our tests on over 100 crystals, our DFT code's and VASP's mean charges of an element differed by 0.01 e in the median, and by about 0.3 e at most, in perchlorates, where our DFT code's match a calculation with all the electrons."}, "notes": ["A Bader charge is not an oxidation state: in a salt it's usually smaller, and in an alloy it also counts how the atoms share the space.", "Our own script averages the atoms' charges, and gives any maximum of the density on a bond between two like atoms of a non-metal or metalloid to those atoms.", "Electrons between the atoms, as in an electride, count as an atom's unless the density has a maximum there."], "values": {"mean_charges_e": {"Ca": 1.05, "La": -0.15}, "mean_basin_volumes_Å3": {"Ca": 18.5, "La": 40.2}}, "structure": {"cell": {"a": 10.625}, "sites": [["Ca", "4a", 0, 0, 0], ["La", "4b", 0.5, 0.5, 0.5], ["La", "24d", 0, 0.25, 0.25]], "relaxed_in": "r²SCAN", "starting_structure": "a calculated one from the Alexandria database"}, "ground_state": {"method": "r²SCAN", "program": "our DFT code", "energy_above_hull_meV_per_atom": 25, "magnetic_order": "none"}, "run_times": {"this_property": ["Our DFT code, r²SCAN single point with Bader charges (8 atoms, 7×7×7 k-mesh): 14 s on 4 vCPUs (AMD EPYC)."]}}